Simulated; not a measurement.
{"formula": "Sr11In7", "space_group": "Fm-3m", "property": "magnetic ground state among collinear orders", "method": {"name": "r²SCAN", "program": "dft", "known_error": "On metals with no moment on V to Ni or in an f shell in our tests, it told rightly whether a magnet has a net moment or is an antiferromagnet in 4 of 7, gave moments to 7 of 18 that have no magnetic order, and made weak magnets' moments several times too large. Its competing phases and elements may have used one too. Put on one zero, their energies agreed within 0.13 meV per atom in nine of ten, but about one magnetic run in fifty ended in another state."}, "notes": ["The moments are spins alone, and a site's is that within a sphere whose radius is about 0.4 of its atom's shortest bond.", "A label such as Sr1 counts that element's sites, in the structure's order."], "caution": "Some of these results are doubtful; see the notes after them.", "structure": {"cell": {"a": 17.815}, "sites": [["Sr", "4a", 0, 0, 0], ["Sr", "4b", 0.5, 0.5, 0.5], ["Sr", "32f", 0.3705, 0.3705, 0.3705], ["Sr", "48h", 0, 0.1677, 0.1677], ["In", "24e", 0.2813, 0, 0], ["In", "32f", 0.19, 0.19, 0.19]], "relaxed_in": "r²SCAN", "starting_structure": "a calculated one from the Materials Project"}, "values": {"magnetic_order": "antiferromagnetic", "kind_of_order_is_decided_in_this_method": true, "net_moment_μB_per_formula_unit": 0.0, "site_moments_μB": {"Sr1": [0.05, -0.05], "Sr2": [0.06, -0.06], "In1": [0.28, -0.28, 0.24, -0.24]}, "list_of_orders": [{"order": "the ground state's order (spins opposed in none of the In1–In1 pairs at 5.52 Å and 2/3 at 7.08 Å)", "energy_meV_per_magnetic_atom": -8.7}, {"order": "spins opposed in none of the In1–In1 pairs at 5.52 Å and half at 7.08 Å", "energy_meV_per_magnetic_atom": -4.1}, {"order": "parallel spins", "energy_meV_per_magnetic_atom": 0}, {"order": "spins opposed in half of the In1–In1 pairs at 5.52 Å and half at 7.08 Å", "energy_meV_per_magnetic_atom": 9.1}]}, "ground_state": {"method": "r²SCAN", "program": "dft", "energy_above_hull_meV_per_atom": 11}, "notes_on_the_results": {"notes": ["By their coarse meshes of k-points, the list's energies can be several meV off.", "Spins are parallel out to 5.51 Å, and opposed in 2/3 of the In1–In1 pairs at 7.09 Å and in none at 7.79 Å. The spins form (100) layers 1.1 to 3.9 Å apart, three up and three down. DFT often gives a metal weak moments that the real one lacks, so this one's may not be real.", "This is the lowest state found from nine collinear starts. The list's distances and energies, per magnetic atom, are from rougher runs with fewer k-points, on the structure relaxed from parallel spins. With the two compared states relaxed and with the full k-points, this state lies 9.5 meV per magnetic atom below parallel spins. The list leaves out the state without moments, which lies at +15.5. The atoms that count as magnetic here are 3/7 of the In."]}}